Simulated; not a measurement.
{"formula": "CdGa2Te2Se2", "space_group": "C2", "property": "relaxed structure and formation energy", "method": {"name": "r²SCAN+rVV10", "program": "dft"}, "notes": ["A learned potential took the relaxation's first steps, and DFT finished it. No distortion of lower symmetry was looked for, except any that an order of spins or orbitals brings, so the crystal may be unstable against one.", "The values with spin–orbit coupling rest on a further run, with no atom moved. All the others leave it out.", "The hull is built from a list of measured and predicted phases of these elements, in the same method. Most of those were relaxed by a learned potential and then loosely by DFT, which in a few left the potential's cell as it was.", "A label such as Ga1 counts that element's sites, in the structure's order.", "Our list of phases has no other structure of this formula, so none was compared.", "The gap in r²SCAN+rVV10 is typically 20 to 30% too narrow, by our tests.", "With spin–orbit coupling a gap in r²SCAN+rVV10 is usually too narrow, so it needn't be nearer the real one than the gap without."], "values": {"formation_energy_eV_per_atom": -0.577, "energy_above_hull_meV_per_atom": 12, "cohesive_energy_eV_per_atom": 3.12, "band_gap_eV": 1.56, "gap_is_direct": true, "least_direct_gap_eV": 1.56, "density_g_per_cm3": 5.48, "volume_Å3_per_atom": 28.76, "magnetic_order": "none", "formation_energy_with_spin_orbit_eV_per_atom": -0.572, "band_gap_with_spin_orbit_eV": 1.41, "least_direct_gap_with_spin_orbit_eV": 1.41, "dimensions_of_bonding": 3, "is_polar": true, "nearest_neighbours_Å": {"Ga–Se": 2.43, "Ga–Te": 2.61, "Cd–Se": 2.67}, "neighbours": {"Cd": "2 Se at 2.67 Å and 2 Te at 2.81 Å [CdSe₂Te₂ tetrahedron, angles 104 to 114°]", "Ga1": "2 Se at 2.43 Å and 2 Te at 2.62 Å [GaSe₂Te₂ tetrahedron, angles 104 to 115°]", "Ga2": "2 Se at 2.44 Å and 2 Te at 2.61 Å [GaSe₂Te₂ tetrahedron, angles 104 to 123°]", "Te": "2 Ga at 2.61 and 2.62 Å and 1 Cd at 2.81 Å", "Se": "2 Ga at 2.43 and 2.44 Å and 1 Cd at 2.67 Å"}, "shortest_distances_of_other_pairs_Å": {"Ga–Ga": 3.98}, "lowest_mixture_of_other_formulas": [{"formula": "CdGa2Se4", "space_group": "I-4", "share_of_atoms": 0.5, "formation_energy_eV_per_atom": -0.733, "structure_is_from": "the Materials Project"}, {"formula": "CdGa2Te4", "space_group": "I-4", "share_of_atoms": 0.5, "formation_energy_eV_per_atom": -0.443, "structure_is_from": "the Materials Project"}], "energy_above_that_mixture_meV_per_atom": 12}, "structure": {"cell": {"a": 8.337, "b": 11.155, "c": 5.944, "beta": 133.25}, "sites": [["Cd", "2a", 0, 0, 0], ["Ga", "2a", 0, 0.5013, 0], ["Ga", "2b", 0, 0.2643, 0.5], ["Te", "4c", 0.217, 0.6464, 0.4739], ["Se", "4c", 0.228, 0.3689, 0.9931]], "relaxed_in": "r²SCAN+rVV10", "before_relaxation": {"source": "a calculated one, made by putting other elements into a structure from the Materials Project or the Crystallography Open Database and relaxing it with the learned potential PET-OMat", "space_group": "C2", "cell": {"a": 8.462, "b": 11.368, "c": 6.069, "beta": 133.23}, "sites": [["Cd", "2a", 0, 0, 0], ["Ga", "2a", 0, 0.4996, 0], ["Ga", "2b", 0, 0.2634, 0.5], ["Te", "4c", 0.2176, 0.644, 0.4728], ["Se", "4c", 0.2276, 0.3674, 0.9906]]}}, "notes_on_the_results": {"notes": ["Through its 2 Te and 2 Se, Cd shares corners with 8 Ga. Through its 2 Te and 2 Se, each Ga shares corners with 4 Cd and 4 Ga (Ga–Se/Te–Ga 108 to 110°).", "The formation energy is relative to hcp Cd, α-Ga, trigonal Te and trigonal Se.", "No moments survive from a start with parallel spins.", "The band gap is direct, at Γ."], "on_the_method": {"known_error": "On compounds with a large volume per atom in our tests, it missed measured formation enthalpies by 0.06 eV per atom and volumes by 1.7% on average. Its competing phases and elements may have used any of our builds. Put on one zero, their energies agreed within 0.13 meV per atom in nine of ten, but about one magnetic run in fifty ended in another state."}}, "run_times": {"relaxation_and_ground_state": ["The learned potential PET-MAD, first guess at the structure, which DFT may not use (7 atoms): 9 s on 4 vCPUs (AMD EPYC).", "r²SCAN+rVV10 single point, 3 runs (7 atoms): from 7 s (36 k-points) to 13 s (200 k-points) on 4 vCPUs, summing to 30 s.", "r²SCAN+rVV10 relaxation (7 atoms, 48 k-points, 6 steps): 29 s on 4 vCPUs (Intel Xeon).", "r²SCAN+rVV10 single point with band energies (7 atoms, 48 k-points, bands at 109 k-points): 7 s on 16 vCPUs (AMD EPYC).", "r²SCAN+rVV10 single point with band energies (7 atoms, 48 k-points, bands at 20 k-points): 19 s on 4 vCPUs (Intel Xeon).", "r²SCAN+rVV10+SOC single point with band energies, 2 runs (7 atoms, 36 k-points): 10 s (bands at 10 k-points) and 14 s (with a search for the band edges over many further k-points) on 16 vCPUs (Intel Xeon).", "Together these used 14 vCPU-minutes."]}}